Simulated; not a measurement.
{"formula": "Nb2FeIn", "space_group": "P4/mmm", "property": "magnetocrystalline anisotropy and orbital moments", "method": {"name": "r²SCAN with spin–orbit coupling, in the projected form, by second variation, summed by tetrahedra", "program": "dft", "known_error": "On 20 ferromagnetic metals in our tests, given their measured structures and orders, it had the measured easy direction for 16 and the anisotropy constant within a factor of two for 10, but another order can reverse its sign. r²SCAN has no unique form for spins that can tilt. On 60 random magnets with small cells, in the DFT code but with smearing, older PAW data and coarser k-meshes, the spin–orbit part in its multicollinear form, which we trust less, differed from the projected form's by a median of 21%, and had the other sign for 6. In the projected form, second variation came within 10% of self-consistent runs for 56 of the 58 of those that had both."}, "notes": ["In the calculated order, spins are opposed in half of the Fe–Fe pairs at 2.96 Å and in all at 4.19 Å. The real crystal's pattern can be another.", "The anisotropy is for 0 K, and includes the dipolar energy. We haven't tested the orbital moments against measurements.", "The remaining notes are on the crystal's structure and ground state.", "r²SCAN puts the magnetic metals Cr, Fe and Co too low in energy beside many of their compounds, so one that has been made can seem unstable, most of all where that element is among its competing phases.", "r²SCAN can give a metal moments that are too large, or that the real one lacks, and can choose the wrong order."], "caution": "The crystal's structure or ground state is in some doubt; see the notes after the results.", "values": {"anisotropy_constant_MJ_per_m3": 0.2, "anisotropy_energy_meV_per_magnetic_atom": 0.083, "easy_axis": "b", "hard_axis": "a", "direction_is_clear_of_the_k_point_error": true, "orbital_moments_μB": {"spins along b": {"Fe": 0.049}, "spins along c": {"Fe": 0.043}}}, "structure": {"cell": {"a": 2.96, "c": 7.802}, "sites": [["Nb", "2g", 0, 0, 0.2061], ["Fe", "1c", 0.5, 0.5, 0], ["In", "1d", 0.5, 0.5, 0.5]], "relaxed_in": "r²SCAN", "starting_structure": "a calculated one from the Alexandria database"}, "ground_state": {"method": "r²SCAN", "program": "dft", "energy_above_hull_meV_per_atom": 71, "magnetic_order": "antiferromagnetic"}, "notes_on_the_results": {"notes": ["Spin–orbit coupling is added to the collinear state by second variation. In r²SCAN the spin moments within atomic spheres are Fe ±2.00 μB.", "The easiest direction is b. Spins along c cost 0.083 meV per magnetic atom more, and along a, the hardest, 0.657. The barrier between the first two is K = 0.195 MJ/m³, to within about 0.047 from the k-points and how they are summed. The order has less symmetry than the crystal, and this is for the domain whose spins are reversed by the shortest step along b and kept by that along a.", "In meV per magnetic atom, the energy along c less that along b is made of +0.108 from spin–orbit coupling in second variation with smearing, −0.001 from removing the smearing and −0.024 from the dipolar fields between the atoms (without a sample's shape). Half the change in each element's spin–orbit energy is Nb +0.153, Fe −0.035, In −0.017. That splits what two elements cause together equally between them, and would add up to the first part if second order were exact.", "Orbital moments are means over a site's atoms, projected on orthogonalised (Löwdin) atomic orbitals, in second variation, and positive where parallel to the atom's spin.", "The dipolar part is summed over the spin density of the run without spin–orbit coupling. It leaves out each atom's field on itself, taking an atom to be all the points that lie nearest to it. With touching spheres as the atoms, it would be −0.023 meV per magnetic atom, in place of −0.024.", "In its projected form, r²SCAN sees the spin density only along the direction that is being tested, so a tilt of the spins away from that direction has no exchange field.", "The finest k-mesh has 3,640 points. The directions' energies are summed on it by tetrahedra, which have no smearing but converge more slowly with the k-mesh. The density, the spin and orbital moments and the elements' shares have a Gaussian smearing of 0.1 eV. The PAW data and the cutoff, of 561 eV, are the defaults of the DFT code.", "The remaining notes are on the crystal's structure and ground state.", "In its magnetic order, a distortion strains the crystal by up to 0.7%, which is averaged out in the structure that is given."]}, "run_times": {"this_property": ["r²SCAN single point (8 atoms, 455 k-points, spin-polarised): 43 s on 4 vCPUs (Intel Xeon).", "NumPy and SciPy, dipolar sum over the spin density: 6 s on 4 vCPUs (Intel Xeon).", "r²SCAN single point with force-theorem magnetic anisotropy, continued from the converged state (8 atoms, 455 k-points, 3,640-point k-mesh for the non-self-consistent bands, spin-polarised): 6.8 min on 4 vCPUs (Intel Xeon).", "Together these used 31 vCPU-minutes."]}}